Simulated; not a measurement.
{"step": "HCOOH* → COOH* + H*", "face": "Rh(211)", "about": "Part of a network of reactions for the thermal atomic layer deposition of Rh on itself. The slab was cut from the crystal at rev-vdW-DF2's lattice (a = 3.811 Å), and is 8.4 Å thick, with its lowest 50% of atoms held. It has (111) terraces three atoms wide, between (100) steps. In rev-vdW-DF2's tests of this slab with Cl, CO and an adatom, a finer k-mesh than the energies' moved an energy of adsorption by up to 0.02 eV (1.3%), a wider cell (where the site was the same) by 0.006 eV (0.4%), and more held layers by 0.03 eV (1.7%), where the percentages are of those energies' mean size. The clean slab has no moment in rev-vdW-DF2, but r²SCAN+rVV10 has a magnetic state that is 2 meV an atom lower, which isn't used.", "method": "Plane-wave PAW DFT in our DFT code. rev-vdW-DF2 made the structures and vibrations, from starts that learned potentials proposed, and r²SCAN+rVV10, optB88-vdW and RPBE are single points on those structures. optB88-vdW is close kin to rev-vdW-DF2, so their agreement shows little, and RPBE has no dispersion, so it binds large fragments too weakly. A star marks what is adsorbed. Each fragment is alone in its cell on a clean face, where a film that grows is crowded and rough. Energies are electronic, with no zero-point energy unless they say so. The slab is Rh72, with its lowest 36 atoms held, in a cell of 1.07 nm² by 25 Å, with a dipole correction. Its k-mesh is 2×2 shifted for structures and 3×3 for energies, which are extrapolated from a Gaussian smearing of 0.2 eV. Each energy had a search for lower electronic states. rev-vdW-DF2's also tested for a magnet, and the other methods have spin only where it found one. Wavenumbers are with the slab held still, so by the reduced mass the stretch of a bond to one of its atoms is too low, by up to about half where that atom is much the lighter. Reactants and products are each at their lowest found, and apart, from runs that aren't among those timed here. Free molecules and solids were relaxed in rev-vdW-DF2 too, in cells and meshes of their own, and each method has one cutoff for them and the slab. Atoms count as bonded within 1.22 times the sum of their covalent radii plus 0.1 Å, and hollows of different stacking aren't told apart.", "search": "The learned potential PET-MAD began 18 scans and 40 guesses with the bonds half made, and refined the lowest, which it also tried at 24 other places. Another learned potential climbed from 32 copies of the lowest tops. DFT tried 3 of the lowest paths, and a lower one may exist. Moves between sites and conformers are taken to be faster than the step. One calculator jumped between all these structures, which is the likely cause of any warning on its trajectory's energy.", "known_errors": ["Against 15 barriers of small molecules on Ru, Rh, Ir and NiAl, derived from measurements (three are those of functionals that match molecular beams, one of them RPBE), the mean absolute error was 0.41 eV (46% of the mean size) in rev-vdW-DF2, 0.50 (55%) in r²SCAN+rVV10, 0.35 (39%) in optB88-vdW and 0.16 (18%) in RPBE. On average rev-vdW-DF2 put the 7 from the gas 0.56 eV (77%) too low, the 5 splittings on the surface 0.29 eV (31%) too low and the 3 recombinations 0.28 eV (22%) too high. In rev-vdW-DF2, 29 differences between them of over 0.2 eV (0.87 on average) were 58% off, and 86% had the right sign. So rev-vdW-DF2 missed our pass mark (0.2 eV and 25%, with differences under 50% off and 85% right in sign). RPBE met it. Trends between faces are barely tested. No measured case had a halogen, a precursor or a large ligand, or was on Mo or a silicide.", "A random 162 steps were searched again on PET-MAD alone, about three times as hard and from another seed. In rev-vdW-DF2 its top was over 0.1 eV lower (about 14% of a typical barrier) in 24, and that much higher in 11. Only 10 of the lower ones were converged saddles that lead to the products, and those were at most 0.5 eV lower.", "As a test of the program alone, VASP made r²SCAN+rVV10 single points on the same structures for 1099 steps of smaller fragments without spin. Its barriers differed from our DFT code's by a mean 0.004 eV (0.6% of their mean size), and by at most 0.03."], "outcome": "The top is a saddle that was converged on DFT's forces, with a negative curvature along its mode. DFT relaxations from its two sides gave the structures before and after it. Those could stop at 0.05 eV/Å, so either may be a shelf and no true minimum.", "top_above_the_reactants_eV": {"rev-vdW-DF2": 0.16, "r²SCAN+rVV10": 0.08, "optB88-vdW": 0.23, "RPBE": 0.25, "range": "0.17 eV, 94% of their mean size (0.15 eV without RPBE)"}, "top_above_the_free_molecule_eV": {"rev-vdW-DF2": -0.84, "r²SCAN+rVV10": -1.11, "optB88-vdW": -0.8, "RPBE": -0.13, "range": "0.98 eV, 136% of their mean size (0.31 eV without RPBE)", "signs": "agree"}, "reaction_energy_eV": {"rev-vdW-DF2": -0.56, "r²SCAN+rVV10": -0.69, "optB88-vdW": -0.51, "RPBE": -0.49, "range": "0.20 eV, 36% of their mean size (0.18 eV without RPBE)", "signs": "agree"}, "rates": {"about": "By transition-state theory, at kT/h over the highest in free energy of the top and the two sides, with no tunnelling, diffusion or count of equivalent paths. Where two fragments meet, a constant is per site, and is to be multiplied by both coverages. The adsorbate's atoms vibrate harmonically on a rigid slab, with imaginary modes and those under 50 cm⁻¹ raised to that, which understates the entropy of what is loosely bound.", "°C": [200, 300, 400], "forward": {"rev-vdW-DF2_zero_point_change_to_the_top_eV": -0.11, "rev-vdW-DF2_prefactor_over_the_top_at_300_°C_per_s": "1.2e+12", "log10_rate_constant_per_s": {"rev-vdW-DF2": [11.5, 11.7, 11.8], "r²SCAN+rVV10": [12.3, 12.3, 12.3], "optB88-vdW": [10.8, 11.0, 11.2], "RPBE": [10.6, 10.9, 11.1], "range": [1.7, 1.4, 1.2], "range_without_RPBE": [1.5, 1.3, 1.1]}}, "backward": {"rev-vdW-DF2_zero_point_change_to_the_top_eV": 0.0, "rev-vdW-DF2_prefactor_over_the_top_at_300_°C_per_s": "5.2e+12", "log10_rate_constant_per_s": {"rev-vdW-DF2": [5.0, 6.4, 7.3], "r²SCAN+rVV10": [4.5, 5.9, 7.0], "optB88-vdW": [4.8, 6.2, 7.2], "RPBE": [4.8, 6.2, 7.2], "range": [0.5, 0.5, 0.3], "range_without_RPBE": [0.5, 0.5, 0.3]}}, "from_the_gas": {"about": "Of an ideal gas that is trapped at every collision, and then either leaves or takes this step, on 15 sites a nm².", "collisions_per_site_and_s_at_10_Pa": [12000.0, 11000.0, 10000.0], "log10_chance_per_collision": {"rev-vdW-DF2": [0.0, 0.0, 0.0], "r²SCAN+rVV10": [0.0, 0.0, 0.0], "optB88-vdW": [0.0, 0.0, 0.0], "RPBE": [-2.0, -2.3, -2.5], "range": [2.0, 2.3, 2.5], "range_without_RPBE": [0.0, 0.0, 0.0]}}}, "in_rev-vdW-DF2": {"apart": {"HCOOH*": "O to 1 Rh", "H*": "H to 2 Rh", "COOH*": "O to 1 Rh; C to 1 Rh"}, "along_the_path": {"before": {"eV_against_the_top_on_the_structures_mesh": -0.01, "parting_C2–H3_Å": 1.2, "bonded": "O to 1 Rh; C to 1 Rh; H to 1 Rh"}, "top": {"eV_against_the_top_on_the_structures_mesh": 0.0, "parting_C2–H3_Å": 1.37, "bonded": "O to 1 Rh; C to 1 Rh; H to 1 Rh"}, "after": {"eV_against_the_top_on_the_structures_mesh": -0.61, "parting_C2–H3_Å": 2.64, "bonded": "O to 1 Rh; C to 1 Rh; H to 2 Rh"}}, "at_the_top": {"bonds_to_the_slab_Å": {"O1–Rh(s)": [2.12], "C2–Rh(s)": [2.01], "H3–Rh(s)": [1.69]}, "own_bonds_Å": {"O1–C2": 1.27, "C2–H3": 1.37, "C2–O4": 1.35, "O4–H5": 0.98}, "bader_charge_e": -0.25, "bader_charges_e": {"O1": -1.08, "C2": 1.3, "H3": 0.02, "O4": -1.06, "H5": 0.57}, "work_function_eV": {"clean": 5.15, "with_it": 4.82}, "d_band_centre_of_the_bonded_atoms_when_clean_eV": -1.59, "largest_move_of_a_slab_atom_Å": 0.09, "wavenumbers_cm-1": "316i 51 96 168 241 331 543 625 744 833 1068 1267 1396 1720 3542", "structure_Å": "O1 0.00 0.00 1.96; C2 -0.92 0.86 1.81; H3 -2.20 0.41 1.69; O4 -0.96 1.93 2.62; H5 -0.13 1.91 3.16; Rh(s) 0.19 -0.89 0.04; Rh(s) -1.95 0.85 0.08"}}, "notes": ["No barrier was sought between the gas and its adsorbed state."], "run_times": ["a search for a fragment's poses with the learned potential PET-MAD (77 atoms): 394 s on 16 vCPUs (AMD EPYC).", "a search for a step's saddles with the learned potential PET-MAD (77 atoms): 823 s on 16 vCPUs (AMD EPYC).", "rev-vdW-DF2 search for a saddle and its ends in our DFT code, with the learned potential PET-MAD choosing the steps, 2 runs (77 atoms): 693 to 857 s each on 16 vCPUs (AMD EPYC, Intel Xeon).", "rev-vdW-DF2 relaxation of a slab in our DFT code (72 atoms): 34 s on 16 vCPUs (AMD EPYC).", "rev-vdW-DF2 single point on a slab in our DFT code, with a search for lower electronic states, 3 runs (72 to 77 atoms): 25 to 363 s each on 16 vCPUs (AMD EPYC).", "r²SCAN+rVV10 single point on a slab in our DFT code, with a search for lower electronic states, 2 runs (72 to 77 atoms): 122 to 160 s each on 16 vCPUs (AMD EPYC).", "optB88-vdW single point on a slab in our DFT code, with a search for lower electronic states, 2 runs (72 to 77 atoms): 38 to 50 s each on 16 vCPUs (AMD EPYC).", "RPBE single point on a slab in our DFT code, with a search for lower electronic states, 2 runs (72 to 77 atoms): 29 to 39 s each on 16 vCPUs (AMD EPYC).", "searches for saddles and their ends with a learned potential, and not DFT (77 atoms): 45 s on one shared H100.", "rev-vdW-DF2 force constants of an adsorbate by finite differences in our DFT code (77 atoms): 1,567 s on 16 vCPUs (Intel Xeon)."]}